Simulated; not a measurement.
{"formula": "CaSn4", "space_group": "Cmcm", "property": "plasma frequency and Fermi velocity", "method": {"name": "r²SCAN", "program": "The DFT code and BoltzTraP2 26.3.1", "known_error": "In our tests on 28 metals, its plasma frequencies missed the measured ones by 13% in the median and were mostly too high, most of all in the magnets Fe and FeSn, at 1.7 and 2.6 times the measured."}, "notes": ["BoltzTraP2 interpolated the bands from 6731 irreducible k-points. The sums over the Fermi surface are at 300 K, without spin–orbit coupling. The plasma frequency is Drude's, unscreened. All electrons are taken to have one mean free path λ, which isn't calculated. Correlations that make electrons heavier are left out.", "The remaining notes are on the crystal's structure and ground state.", "r²SCAN puts grey tin, the reference for Sn, about 0.1 eV per atom too far below white tin, the metal (against the real difference in Mehl et al., arXiv:2010.07168). So a metal's formation energy can be about 0.1 eV too high for each Sn atom, as our fit to measured intermetallics also finds, with a wide scatter. That changes its energy above the hull only where elemental Sn is a competing phase."], "structure": {"cell": {"a": 4.586, "b": 17.36, "c": 6.911}, "sites": [["Ca", "4c", 0, 0.3873, 0.25], ["Sn", "4a", 0, 0, 0], ["Sn", "4c", 0, 0.5874, 0.25], ["Sn", "8f", 0, 0.1952, 0.0391]], "relaxed_in": "r²SCAN", "starting_structure": "a calculated one from the Alexandria database"}, "values": {"plasma_frequency_eV": 5.8, "rms_fermi_velocity_1e5_m_per_s": 8.7, "resistivity_times_mean_free_path_1e-16_ohm_m2": 13.6, "lowest_plasma_frequency_eV": 5.04, "highest_plasma_frequency_eV": 6.51, "resistivity_times_mean_free_path_along_best_axis_1e-16_ohm_m2": 11.3, "resistivity_times_mean_free_path_along_worst_axis_1e-16_ohm_m2": 16.8}, "ground_state": {"method": "r²SCAN", "program": "dft", "energy_above_hull_meV_per_atom": 78, "magnetic_order": "none"}, "notes_on_the_results": {"notes": ["The plasma frequency is 6.51 eV along a, 5.77 along b and 5.04 along c, with a root mean square of 5.80. On their own k-mesh, these sums have 0.47 states per eV and atom at the Fermi level.", "The resistivity times λ is 11.3 × 10⁻¹⁶ Ω m² along a, 13.7 along b and 16.8 along c, with a harmonic mean of 13.6."]}, "run_times": {"this_property": ["r²SCAN single point with band energies, 14 runs (10 atoms, 162 k-points): from 11 s (bands at 70 k-points) to 70 s (bands at 2,244 k-points) on 16 vCPUs (AMD EPYC), summing to 7.1 min.", "BoltzTraP2, band interpolation and Boltzmann transport, 5 runs (10 atoms, 7 bands): from 7 s (70 irreducible k-points) to 58 s (2,423 irreducible k-points) on 4 vCPUs, summing to 1.7 min.", "BoltzTraP2, band interpolation and Boltzmann transport (10 atoms, 7 bands, 6,731 irreducible k-points): 2.7 min on 32 vCPUs (Intel Xeon).", "Together these used 3.4 vCPU-hours."]}}